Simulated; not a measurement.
{"formula": "C11H12Br2N2Pd", "space_group": "P-1", "property": "effective masses", "method": {"name": "r²SCAN+rVV10 without spin–orbit coupling or phonons, as the bare bands' conductivity masses, averaged over each edge's carriers at 300 K", "program": "The DFT code and BoltzTraP2 26.3.1"}, "notes": ["A carrier's mass is the harmonic mean over directions.", "The distance to the next band is the least at one k-point, among the states within 0.1 eV of the edge.", "A density-of-states mass gives the effective density of states at 300 K, and can lie under the conductivity mass where a band isn't parabolic.", "Values are capped at 50 mₑ. A heavier mass is only rough, and the interpolation's noise can make it far too light.", "Coordinates of k are in the reciprocal axes of the conventional cell."], "caution": "Some of these results are doubtful; see the notes after them.", "values": {"electron_mass_mₑ": 8.1, "electron_masses_by_direction_mₑ": {"at 5° from a": 3.1, "at 6° from b": 31, "at 3° from the normal to the ab plane": "over 50"}, "electron_density_of_states_mass_mₑ": 6.1, "effective_density_of_conduction_states_at_300_K_per_cm3": 3.8e+20, "conduction_bottom_at": "zone-boundary point k = (0, 0.5, 0)", "distance_to_the_next_conduction_band_eV": 0.22, "hole_mass_mₑ": 19, "hole_masses_by_direction_mₑ": {"at 4° from [1−11]": 7.7, "at 20° from a": 49, "at 30° from the normal to the ac plane": "over 50"}, "hole_density_of_states_mass_mₑ": 14, "effective_density_of_valence_states_at_300_K_per_cm3": 1.3e+21, "valence_top_at": "zone-boundary point k = (0, 0.5, 0.5)", "distance_to_the_next_valence_band_eV": 0.09}, "structure": {"cell": {"a": 5.674, "b": 8.115, "c": 13.754, "alpha": 85.55, "beta": 86.29, "gamma": 80.16}, "sites": [["N", "2i", 0.0005, 0.1621, 0.4069], ["N", "2i", 0.0312, 0.9324, 0.3287], ["H", "2i", -0.0324, 0.4249, 0.2362], ["H", "2i", 0.0774, 0.6594, 0.4901], ["H", "2i", 0.0369, 0.1547, 0.1852], ["H", "2i", 0.1076, 0.3973, 0.407], ["H", "2i", 0.2276, 0.2448, 0.4986], ["H", "2i", 0.1997, 0.6126, 0.9541], ["H", "2i", 0.3302, 0.0315, 0.714], ["H", "2i", 0.3313, 0.9901, 0.3982], ["H", "2i", 0.2936, 0.8754, 0.9686], ["H", "2i", 0.3676, 0.7379, 0.6152], ["H", "2i", 0.3685, 0.0142, 0.1004], ["H", "2i", 0.3887, 0.401, 0.8589], ["Pd", "2i", 0.1763, 0.7135, 0.255], ["C", "2i", 0.0688, 0.2948, 0.4585], ["C", "2i", 0.1468, 0.023, 0.3793], ["C", "2i", 0.1412, 0.3878, 0.1985], ["C", "2i", 0.1996, 0.9828, 0.676], ["C", "2i", 0.1807, 0.2266, 0.167], ["C", "2i", 0.221, 0.8392, 0.6276], ["C", "2i", 0.2935, 0.5084, 0.1911], ["C", "2i", 0.3652, 0.6355, 0.915], ["C", "2i", 0.3773, 0.1432, 0.1137], ["C", "2i", 0.4238, 0.7933, 0.9255], ["C", "2i", 0.482, 0.5072, 0.86], ["Br", "2i", 0.0769, 0.1945, 0.8855], ["Br", "2i", 0.493, 0.6258, 0.3713]], "relaxed_in": "r²SCAN+rVV10", "starting_structure": "a measured one from the Crystallography Open Database"}, "ground_state": {"method": "r²SCAN+rVV10", "program": "dft", "energy_above_hull_meV_per_atom": 273, "magnetic_order": "none"}, "notes_on_the_results": {"notes": ["Electrons, whose edge lies at the zone-boundary point k = (0, 0.5, 0): 3.11 mₑ at 5° from a, 30.7 at 6° from b and 59 at 3° from the normal to the ab plane, with a harmonic mean of 8.09. Their density-of-states mass, with all bands and valleys, is 6.14 mₑ. At the edge's own wavevector, the next band lies 0.27 eV higher. Among the states within 0.1 eV of the edge, that vertical distance falls to about 0.22 eV.", "Holes, whose edge lies at the zone-boundary point k = (0, 0.5, 0.5): 7.71 mₑ at 4° from [1−11], 49.1 at 20° from a and 200 at 30° from the normal to the ac plane, with a harmonic mean of 19.4. Their density-of-states mass, with all bands and valleys, is 13.8 mₑ. At the edge's own wavevector, the next band lies 0.17 eV lower. Among the states within 0.1 eV of the edge, that vertical distance falls to about 0.09 eV.", "HSE06 puts the valence top at zone-boundary point k = (0.5, 0.5, 0), so the holes' masses may differ from these.", "The remaining notes are on the crystal's structure and ground state.", "In our tests on crystals of molecules, so narrow a gap in r²SCAN+rVV10 was typically 25 to 40% narrower than HSE06's."], "on_the_method": {"known_error": "We have no test on crystals of molecules or on bands as narrow as its electrons' and holes', whose masses depend strongly on the functional, and whose real carriers often hop as small polarons."}}, "run_times": {"this_property": ["r²SCAN+rVV10 single point with band energies, 4 runs (56 atoms, 16 k-points): from 33 s (bands at 285 k-points) to 1.7 min (bands at 320 k-points) on 16 vCPUs (Intel Xeon), summing to 3.9 min.", "BoltzTraP2, band interpolation and Boltzmann transport (56 atoms, 8 bands, 303 irreducible k-points): 2 s on 4 vCPUs (AMD EPYC).", "Together these used 63 vCPU-minutes."]}}